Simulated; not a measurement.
{"material": "amorphous Hf₈₃Ta₁₇ oxide", "family": "amorphous high-κ oxides", "design": {"base": "Hf", "second": "Ta", "second_percent": 17, "third": null, "third_percent": 0, "fourth": null, "fourth_percent": 0, "nitrogen": 0}, "nominal_atomic_percent": {"Hf": 26.9, "O": 67.59, "Ta": 5.51}, "method": "One cell of this glass, which learned potentials quenched from the melt and DFT then relaxed. One cell's values scatter about the glass's. Springs kept the hot anions from pairing. So fast a quench leaves more disorder than a real glass has, and the composition may really crystallise or unmix. VASP then calculated the cells in r²SCAN+rVV10 at one k-point, without spin. A cell counts as relaxed if no force is over 0.15 eV/Å. A learned potential proposes how the ions follow a strain or a field, and directions in which it slides are pinned. That can leave one cell's modulus a fifth too high. The moduli are Voigt's averages, an upper bound. Neighbours are counted within 1.32 times the cation's usual distance to its three nearest anions, and their means are over the cations. The mean bond length averages each kind of bond's median. The formation energy is from the elements' crystals and molecules, whose runs had their own cutoff and k-meshes, with no correction. The electrons' responses are plain r²SCAN's. The spectrum is of independent electrons on a finer mesh, with the empty bands raised by HSE06's shift. Tauc's line is fitted where α is 30,000 to 200,000 per cm, and no gap is given where it ends well below the cells' lowest transitions. The index is at 633 nm, from ε∞ in a finite field, with that spectrum's dispersion.", "check_against_measurements": {"summary": "Against measurements on dense films and bulk glasses of oxides and oxynitrides, this method's mean error, and its root-mean-square error in a change, were: density 1% low and 5% (45 cases); Young's modulus 18% low and 21% (29 cases); index 1% high and 3% (34 cases); dielectric constant κ 3% low and 37% (76 cases); Tauc gap 13% low and 23% (31 cases, and 1 with no value). Over amorphous materials of all sorts, they were 1% high and 2% for 50 bond lengths, and 1% high and 13% for 53 coordination numbers. No formation energy or thermal conductivity was compared.", "properties": {"density": {"bar": "met", "least_change_taken_as_resolved": "12%"}, "Young's modulus": {"bar": "missed, with an error in a change of 21% (23% among films), against a bar of 11% and 64% for predicting no change", "least_change_taken_as_resolved": "26%"}, "refractive index": {"bar": "missed, with an error in a change of 4.1% among films, against a bar of 3.5% and 19% for predicting no change", "least_change_taken_as_resolved": "7%"}, "dielectric constant κ": {"bar": "missed, with an error in a change of 37% (45% among films), against a bar of 15% and 90% for predicting no change", "least_change_taken_as_resolved": "57%"}, "Tauc gap": {"bar": "missed, with an error in a change of 23%, against a bar of 9% and 39% for predicting no change", "least_change_taken_as_resolved": "26%"}, "mean bond length": {"bar": "missed, with an error in a change of 2.7% among films, against a bar of 2% and 22% for predicting no change", "least_change_taken_as_resolved": "4%"}, "mean coordination number": {"bar": "missed, with an error in a change of 13% (15% among films), against a bar of 10% and 69% for predicting no change", "least_change_taken_as_resolved": "17%"}}}, "atoms_in_the_cell": {"Hf": 27, "O": 69, "Ta": 6}, "density_g_per_cm3": 9.148, "youngs_modulus_gpa": 147.462, "mean_coordination": 6.333, "mean_bond_length_angstrom": 2.076, "formation_energy_ev_per_atom": -3.592, "static_dielectric_constant": 18.19, "refractive_index": 2.101, "tauc_gap_ev": 5.02, "bulk_modulus_gpa": 135.266, "shear_modulus_gpa": 55.929, "electronic_dielectric_constant": 4.275, "hse06_gap_between_levels_at_gamma_ev": 5.074, "failures": [], "structure_from_the_learned_potential": {"cubic_cell_side_angstrom": 10.861, "positions_angstrom": {"Hf": [[0.144, 8.392, 0.721], [4.701, 7.235, 7.264], [6.261, 4.21, 8.17], [8.47, 10.792, 4.563], [9.065, 4.912, 0.098], [3.396, 8.244, 2.692], [8.884, 2.69, 2.361], [6.577, 1.75, 10.316], [2.814, 4.03, 7.057], [8.664, 7.961, 7.333], [3.95, 2.253, 2.921], [0.701, 3.524, 4.743], [5.816, 10.004, 1.912], [0.851, 0.612, 6.628], [6.271, 7.02, 10.335], [6.378, 5.72, 2.515], [9.787, 4.472, 7.688], [1.048, 5.701, 2.097], [1.07, 2.453, 1.635], [6.528, 8.055, 4.683], [3.921, 4.436, 0.019], [3.852, 5.074, 4.335], [1.462, 5.942, 9.251], [9.126, 5.638, 4.587], [1.402, 8.864, 8.236], [7.779, 9.785, 9.969], [3.055, 0.39, 0.458]], "O": [[10.706, 2.325, 3.363], [8.216, 8.966, 5.578], [4.896, 1.001, 1.658], [2.458, 8.716, 4.5], [1.34, 1.667, 10.557], [4.975, 4.104, 2.717], [6.997, 9.771, 3.543], [7.11, 2.311, 8.391], [7.132, 0.227, 0.694], [1.274, 7.848, 10.116], [4.989, 8.637, 8.771], [6.394, 8.795, 0.323], [9.817, 3.919, 5.634], [10.104, 1.425, 1.112], [7.804, 6.867, 3.648], [8.783, 0.881, 9.715], [2.067, 5.434, 0.343], [7.56, 6.107, 0.735], [3.227, 2.834, 0.915], [4.788, 0.425, 6.809], [4.758, 8.679, 5.759], [4.56, 2.906, 7.531], [2.839, 10.011, 7.152], [6.621, 3.692, 6.203], [5.528, 6.118, 4.363], [3.779, 9.436, 1.111], [8.069, 4.744, 8.983], [0.54, 9.419, 6.232], [5.447, 5.998, 8.8], [6.417, 0.011, 8.939], [8.057, 4.442, 3.079], [5.448, 7.841, 2.664], [7.916, 1.414, 3.38], [10.192, 10.021, 3.686], [4.931, 1.066, 4.462], [7.817, 7.826, 9.216], [10.803, 5.114, 3.635], [2.6, 7.245, 7.961], [1.497, 2.52, 6.432], [5.57, 3.554, 10.069], [10.285, 6.538, 1.076], [1.159, 7.969, 2.44], [8.942, 6.023, 6.609], [6.653, 7.284, 6.663], [4.209, 5.438, 6.475], [10.569, 7.776, 8.05], [1.061, 10.236, 0.602], [4.507, 0.993, 9.948], [0.432, 10.853, 8.556], [2.934, 6.245, 2.931], [10.598, 4.024, 1.252], [9.607, 9.593, 10.849], [2.342, 1.027, 2.357], [4.033, 3.149, 5.018], [2.071, 4.907, 5.334], [10.389, 7.291, 4.742], [0.94, 4.829, 7.603], [9.764, 2.467, 7.941], [7.998, 3.132, 0.534], [8.651, 9.988, 7.977], [4.304, 9.89, 3.48], [7.279, 1.011, 6.092], [2.15, 0.448, 5.045], [9.795, 0.735, 6.065], [5.015, 5.98, 0.758], [2.811, 10.094, 9.554], [3.037, 4.595, 9.045], [10.45, 5.216, 9.569], [2.095, 3.686, 3.025]], "Ta": [[3.757, 10.358, 5.25], [8.502, 1.06, 7.666], [0.496, 8.78, 4.452], [10.67, 0.486, 10.434], [5.526, 2.153, 6.02], [4.423, 10.437, 8.574]]}}, "structure_relaxed_by_dft": {"cubic_cell_side_angstrom": 10.836, "positions_angstrom": {"Hf": [[0.129, 8.386, 0.737], [4.679, 7.213, 7.247], [6.246, 4.208, 8.143], [8.461, 10.758, 4.551], [9.039, 4.916, 0.108], [3.402, 8.218, 2.679], [8.865, 2.676, 2.357], [6.579, 1.764, 10.298], [2.805, 4.012, 7.046], [8.641, 7.936, 7.32], [3.938, 2.246, 2.907], [0.7, 3.505, 4.733], [5.81, 9.99, 1.908], [0.879, 0.594, 6.612], [6.239, 7.014, 10.308], [6.369, 5.702, 2.51], [9.77, 4.47, 7.679], [1.044, 5.696, 2.1], [1.07, 2.456, 1.619], [6.518, 8.038, 4.675], [3.905, 4.438, 0.01], [3.846, 5.054, 4.332], [1.442, 5.941, 9.227], [9.103, 5.612, 4.585], [1.394, 8.843, 8.216], [7.746, 9.757, 9.946], [3.04, 0.384, 0.44]], "O": [[10.677, 2.311, 3.351], [8.2, 8.952, 5.573], [4.879, 1.006, 1.635], [2.472, 8.699, 4.492], [1.348, 1.654, 10.519], [4.974, 4.084, 2.719], [6.987, 9.751, 3.536], [7.094, 2.309, 8.363], [7.125, 0.236, 0.697], [1.246, 7.84, 10.096], [4.991, 8.607, 8.76], [6.372, 8.781, 0.328], [9.797, 3.895, 5.63], [10.074, 1.436, 1.098], [7.794, 6.854, 3.646], [8.741, 0.886, 9.694], [2.058, 5.438, 0.345], [7.528, 6.102, 0.741], [3.21, 2.842, 0.91], [4.77, 0.435, 6.78], [4.739, 8.67, 5.759], [4.558, 2.901, 7.521], [2.799, 10.049, 7.133], [6.619, 3.691, 6.175], [5.513, 6.117, 4.351], [3.777, 9.41, 1.1], [8.049, 4.737, 8.97], [0.54, 9.382, 6.222], [5.414, 5.979, 8.782], [6.397, 0.009, 8.907], [8.036, 4.43, 3.065], [5.445, 7.833, 2.662], [7.884, 1.414, 3.383], [10.171, 9.988, 3.655], [4.941, 1.057, 4.438], [7.799, 7.792, 9.201], [10.775, 5.088, 3.627], [2.61, 7.245, 7.943], [1.506, 2.501, 6.427], [5.554, 3.551, 10.046], [10.241, 6.532, 1.082], [1.16, 7.942, 2.444], [8.909, 6.0, 6.597], [6.637, 7.266, 6.654], [4.2, 5.417, 6.454], [10.556, 7.711, 8.036], [1.057, 10.212, 0.609], [4.487, 0.991, 9.904], [0.419, 10.825, 8.538], [2.924, 6.22, 2.932], [10.567, 4.022, 1.252], [9.578, 9.581, 10.813], [2.333, 1.023, 2.332], [4.014, 3.125, 5.018], [2.064, 4.893, 5.324], [10.371, 7.261, 4.742], [0.94, 4.83, 7.576], [9.752, 2.466, 7.938], [7.969, 3.127, 0.534], [8.645, 9.95, 7.973], [4.303, 9.874, 3.453], [7.271, 0.998, 6.08], [2.127, 0.449, 4.985], [9.782, 0.711, 6.057], [4.994, 5.977, 0.767], [2.8, 10.047, 9.526], [3.025, 4.595, 9.02], [10.433, 5.18, 9.561], [2.094, 3.671, 3.022]], "Ta": [[3.747, 10.345, 5.215], [8.497, 1.048, 7.648], [0.505, 8.751, 4.431], [10.632, 0.481, 10.403], [5.527, 2.145, 6.002], [4.417, 10.41, 8.547]]}}, "run_times": ["melt and quench on the learned potential PET-MAD-S 1.6, 4 runs (102 atoms): 4,979 to 10,414 s each on 4 vCPUs (AMD EPYC).", "r²SCAN+rVV10 relaxation in VASP, 6 runs (98 to 102 atoms): 305 to 1,358 s each on 16 vCPUs (AMD EPYC, Intel Xeon).", "r²SCAN response to a field in VASP, 4 runs (98 to 102 atoms): 807 to 1,181 s each on 16 vCPUs (Intel Xeon).", "r²SCAN+rVV10 force constants in VASP, 4 runs (98 to 102 atoms): 514 to 886 s each on 16 vCPUs (AMD EPYC, Intel Xeon).", "r²SCAN+rVV10 elastic constants in VASP, 6 runs (98 to 102 atoms): 824 to 1,423 s each on 16 vCPUs (AMD EPYC, Intel Xeon).", "HSE06 levels in VASP, 4 runs (98 to 102 atoms): 230 to 293 s each on 16 vCPUs (AMD EPYC, Intel Xeon).", "r²SCAN optical spectrum in VASP, 4 runs (98 to 102 atoms): 495 to 1,131 s each on 16 vCPUs (AMD EPYC, Intel Xeon).", "melt and quench on the learned potential PET-MAD-S 1.6 (with VASP's single points, to correct its pressure), 2 runs (98 to 99 atoms): 6,592 to 7,093 s each on 4 vCPUs (AMD EPYC)."]}